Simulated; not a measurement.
{"formula": "Tl3ThNp2Te6", "space_group": "C2/m", "property": "magnetic ground state among collinear orders", "method": {"name": "r²SCAN+rVV10", "program": "dft", "known_error": "On compounds of Ce, Yb and the actinides in our tests, it told rightly whether a magnet has a net moment or is an antiferromagnet in 29 of 41, and gave moments to 30 of 43 that have no magnetic order."}, "notes": ["The moments are spins alone, and a site's is that within a sphere whose radius is about 0.4 of its atom's shortest bond.", "The values with spin–orbit coupling rest on a further run, with no atom moved and the spins started along c. All the others leave it out. A small change in an actinide's spin doesn't show that the coupling matters little.", "A partly filled 5f shell has several states in r²SCAN, and a calculation can end in one that is up to 0.1 eV per atom above the lowest, with another gap and another ranking of the magnetic orders. In our tests, r²SCAN's volumes for metals with moments on uranium, plutonium or americium ran from 6% too small to 15% too large.", "The moments on neptunium are the spins alone, without the orbital moment, which opposes the spin and is usually as large or larger. The real moments on neptunium, and their order, may be quite different, and in many such metals they vanish.", "r²SCAN+rVV10 can give a metal moments that are too large, or that the real one lacks, and can choose the wrong order."], "caution": "Some of these results are doubtful; see the notes after them.", "values": {"magnetic_order": "antiferromagnetic", "kind_of_order_is_decided_in_this_method": false, "net_moment_μB_per_formula_unit": 0.0, "site_moments_μB": {"Th": [0.19, -0.19], "Np": [3.92, -3.92]}, "with_spin_orbit": {"sizes_of_spin_moments_μB": {"Th": 0.17, "Np": 3.8}}, "without_it_on_the_same_k_points": {"sizes_of_spin_moments_μB": {"Th": 0.19, "Np": 3.92}}}, "structure": {"cell": {"a": 7.738, "b": 13.396, "c": 8.583, "beta": 107.47}, "sites": [["Tl", "2a", 0, 0, 0], ["Tl", "4g", 0, 0.3323, 0], ["Th", "2d", 0, 0.5, 0.5], ["Np", "4h", 0, 0.1663, 0.5], ["Te", "4i", 0.244, 0, 0.7245], ["Te", "8j", 0.24, 0.3344, 0.7235]], "relaxed_in": "r²SCAN+rVV10", "starting_structure": "a calculated one from the Alexandria database"}, "ground_state": {"method": "r²SCAN+rVV10", "program": "dft", "energy_above_hull_meV_per_atom": 41}, "notes_on_the_results": {"notes": ["By their coarse meshes of k-points, the list's energies can be several meV off.", "The magnetic order is undecided, since the lowest states are too close to rank with confidence. One of them has a net moment of 9.0 μB per formula unit, and the values are for another. Spins are parallel out to 7.74 Å, and opposed in all of the Np–Np pairs at 8.58 Å and in none at 8.93 Å. The spins form alternating (001) layers, 8.2 Å apart.", "This is the lowest state found from 11 collinear starts. The list's distances and energies, per Np, are from rougher runs with fewer k-points, on the structure relaxed from parallel spins. With the two compared states relaxed and with the full k-points, this state lies 1.7 meV per Np below parallel spins. The list leaves out further states, from +24 up.", "The ground state's Fermi level lies about 0.4 eV above a gap of about 0.8 eV, with 2 electrons between them for every 24 atoms. DFT can miss strong correlation in the 5f bands of neptunium, so the real states at the Fermi level may be quite different."]}}